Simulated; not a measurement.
{"material": "amorphous SiO₂/largely crystalline HfO₂ with an oxide layer of 50% Dy and 50% Ti", "family": "dipole layers between amorphous silica and largely crystalline hafnia", "design": {"dopant": "Dy", "codopant": "Ti", "share": 50}, "added_cations_1e14_per_cm2": {"Dy": 3.63, "Ti": 3.63}, "method": "Learned potentials made this structure. NEP89 quenched the two films, and PET-MAD relaxed them, and then, with every mass set to 25 u, melted the middle of the stack at 5000 K, held it at 3200 K for 4.5 ps, cooled it to 1400 K in 9 ps and then to 100 K, and relaxed it. r²SCAN in our DFT code at 500 eV (PAW, Γ point, dipole correction) then relaxed it for up to 12 steps, towards 0.12 eV/Å. Atoms tagged 0 stayed where the potentials put them, and those tagged 2 moved as one body. The undoped stacks' and crystalline oxides' values were calculated beforehand in our DFT code, with the same PAW files. A threshold shift is the vacuum step of a blank, which is the same stack with a layer of HfO₂, less this stack's. The learned potential is poor for open 4f shells, so it melted Y in place of Dy, and only the DFT relaxation tells the two apart. There Dy is trivalent, with its 4f electrons held in the core, so their levels are left out of the gap.", "check_against_measurements": "This method missed its check: for six elements, differences between mean shifts were 0.32 V off, where 0.25 was allowed and predicting no change gives 0.44. That supports a large change's direction, and not its size. The other quantities are unchecked. Measured with Dy alone, in other stacks: about −0.25 V from a 1 nm cap, of which an unknown share reached the interface (Van Elshocht et al., Journal of Vacuum Science and Technology B 27, 209, 2009). Measured with Ti alone, in other stacks: about +0.25 V for 1 nm of its oxide (Maeng et al., Applied Physics Letters 96, 082905, 2010).", "limits": "There is no silicon channel, gate metal or fixed charge, and the layer was put at the interface by hand. The potentials have no explicit long-range electrostatics. PET-MAD's energies favour large dipoles more than r²SCAN's do, so it probably exaggerates differences between layers. The slab's free faces can set its gap. The melt's height is fixed by an assumed volume for each oxide, which the added thickness mostly repeats.", "note": "This is one small glass. Its step scatters from glass to glass by 0.6 to 1.2 V, depending on the layer, so only the mean of many is a prediction. A state's shares are as our DFT code divides it among the atoms, and another division would give other shares.", "caution": "Some of these results are doubtful; see the notes after them.", "zero_of_the_shifts": "The blank only adds HfO₂ to HfO₂, which should shift nothing, yet its vacuum step lies 0.26 ± 0.05 V from that of the stack with no layer, for an unknown cause. So the zero of these shifts is unsure by about that much, and those from the blank were mostly more negative than the measured ones. This layer's mean shift is negative from the blank and positive from the stack with no layer, so the calculation doesn't show which way it moves a threshold.", "threshold_shift_of_all_cells_V": {"mean": -0.219, "standard_error": 0.068, "cells": 127, "mean_from_the_stack_with_no_layer": 0.053}, "r2SCAN": {"vacuum_step_hafnia_less_silica_eV": -1.24, "slab_gap_eV": 3.065, "highest_filled_state_shares": {"Si": 0.0, "O": 0.95, "Hf": 0.05, "Dy": 0.0, "Ti": 0.0}, "lowest_empty_state_shares": {"Si": 0.0, "O": 0.19, "Hf": 0.02, "Dy": 0.0, "Ti": 0.78}, "threshold_shift_V": -0.365, "largest_force_left_eV_per_angstrom": 0.087, "dopants": {"Dy": {"effective_coordination_number": 5.03, "oxygen_bond_angstrom": 2.262, "share_of_its_oxygens_on_Si": 0.44, "share_of_its_oxygens_on_Hf": 0.61}, "Ti": {"effective_coordination_number": 4.3, "oxygen_bond_angstrom": 1.863, "share_of_its_oxygens_on_Si": 0.31, "share_of_its_oxygens_on_Hf": 0.44}}, "Si_O_Si_bridges": 40, "oxygens_on_one_Si": 16, "O_O_bonds": 0}, "structure_from_the_learned_potentials": {"cell_angstrom": [10.5, 10.5, 29.0], "elements": "Si Si O O Si O O Si O Si Si Si O O O O Si Si O O O O Si O O O O O Si O Si O O O O O Si O Si O Si O O O O O O O O O Si O Si Si Si Si O Si O O O O O Si Si O O O O O O Si O Hf O Hf O O O O O O O O O Hf O Hf Hf O O O O O O Hf Hf O Hf Hf O O O O O O Hf Hf O Hf Hf Hf O O Hf O Hf O O Hf O Hf O O Hf Hf O Hf O O O O O O Hf O O O O Hf O Hf O O O O O O Dy Dy O O Ti O O Ti O Dy O O Dy O O Ti O Ti", "tags": "0110000100011010001011010101101001010110101110000001011100011110110101012221211111212112122112121111211222211121222122222222121122211122112211111111111111111111111111", "positions_angstrom": [[4.136, 7.156, 6.254], [8.127, 0.38, 11.458], [10.372, 3.307, 15.206], [8.192, 3.64, 8.573], [0.783, 10.255, 5.906], [3.46, 0.611, 8.938], [5.888, 6.121, 8.473], [3.908, 7.99, 11.794], [10.328, 5.417, 7.851], [1.398, 2.364, 6.4], [1.23, 7.497, 5.825], [6.976, 5.372, 11.398], [8.119, 9.432, 10.666], [1.045, 3.868, 5.976], [3.094, 4.943, 10.783], [9.166, 0.664, 8.771], [3.33, 0.616, 7.331], [4.938, 7.411, 8.87], [4.142, 6.918, 12.961], [4.761, 0.127, 6.792], [5.14, 10.344, 14.533], [6.777, 5.494, 12.983], [5.347, 4.935, 7.451], [2.795, 0.689, 11.799], [4.253, 4.158, 8.36], [6.619, 8.316, 14.002], [7.31, 9.97, 7.007], [1.059, 6.558, 10.006], [8.722, 7.923, 10.552], [4.71, 5.647, 6.135], [8.389, 3.103, 10.108], [0.608, 2.029, 7.781], [0.932, 1.259, 5.271], [1.244, 1.125, 10.106], [3.703, 7.352, 7.813], [5.67, 4.622, 10.698], [5.804, 9.42, 7.076], [3.87, 2.582, 10.421], [0.41, 3.985, 18.9], [8.168, 1.87, 6.626], [10.477, 1.6, 9.177], [9.794, 10.191, 6.503], [9.651, 0.722, 11.933], [7.022, 0.176, 12.651], [2.275, 8.231, 11.626], [0.265, 6.257, 5.382], [1.03, 7.616, 7.455], [5.348, 8.243, 6.008], [2.071, 10.156, 6.925], [5.714, 8.797, 8.579], [7.937, 3.423, 6.999], [9.981, 2.807, 10.104], [8.584, 0.428, 7.25], [2.949, 1.264, 10.309], [4.225, 4.136, 10.024], [0.994, 7.201, 11.521], [6.418, 3.913, 6.822], [10.377, 4.962, 6.289], [2.784, 7.264, 5.398], [4.44, 7.413, 10.372], [9.989, 7.853, 11.616], [8.174, 4.317, 11.122], [5.785, 2.049, 18.808], [0.256, 6.779, 8.62], [5.947, 9.627, 13.295], [7.528, 6.832, 10.849], [2.973, 2.084, 6.702], [9.393, 7.597, 9.088], [0.846, 8.879, 5.055], [1.115, 6.204, 12.828], [8.918, 4.305, 6.044], [1.388, 3.05, 14.693], [3.552, 0.269, 23.881], [10.172, 7.267, 22.417], [6.038, 2.018, 22.117], [8.703, 5.537, 19.839], [6.036, 5.517, 22.124], [4.698, 7.281, 20.231], [2.045, 4.6, 14.877], [8.227, 0.687, 17.86], [6.843, 2.699, 16.196], [6.524, 5.72, 16.736], [0.786, 9.016, 22.125], [8.641, 10.356, 15.12], [0.784, 5.518, 22.13], [3.566, 5.422, 16.255], [4.442, 0.126, 20.28], [2.259, 2.018, 23.509], [5.9, 7.246, 18.161], [8.8, 3.766, 23.886], [8.761, 2.023, 21.922], [0.359, 0.42, 16.604], [9.981, 0.022, 20.143], [3.514, 2.025, 21.925], [8.493, 6.728, 15.109], [10.171, 3.767, 22.414], [0.578, 0.681, 18.585], [2.468, 2.019, 15.281], [8.551, 8.623, 15.93], [3.977, 1.996, 19.794], [6.036, 9.016, 22.122], [4.444, 5.742, 18.164], [10.088, 3.971, 20.311], [3.512, 9.015, 21.928], [3.55, 3.767, 23.884], [8.758, 5.516, 21.929], [2.258, 5.516, 23.514], [3.363, 8.887, 19.749], [4.366, 8.64, 18.051], [8.664, 8.969, 19.749], [2.258, 9.016, 23.512], [0.742, 7.386, 18.312], [8.8, 0.27, 23.876], [8.799, 7.267, 23.887], [7.507, 9.016, 23.51], [1.73, 6.435, 16.782], [10.175, 0.268, 22.409], [6.359, 3.766, 23.935], [3.509, 5.516, 21.927], [7.509, 2.018, 23.506], [3.549, 7.266, 23.882], [4.924, 0.268, 22.411], [6.361, 0.269, 23.935], [1.109, 3.766, 23.941], [3.41, 5.513, 19.869], [7.507, 5.516, 23.512], [9.492, 8.491, 17.874], [6.16, 3.874, 17.619], [1.112, 0.268, 23.935], [1.109, 7.269, 23.945], [6.359, 7.268, 23.938], [4.685, 4.924, 14.655], [2.312, 1.401, 19.032], [9.963, 7.327, 20.209], [4.921, 3.767, 22.41], [8.761, 9.013, 21.927], [4.562, 3.866, 20.312], [2.148, 7.103, 19.737], [0.787, 2.019, 22.122], [4.922, 7.265, 22.411], [0.008, 2.641, 18.105], [6.318, 6.398, 14.672], [7.496, 7.135, 19.393], [6.817, 9.659, 19.495], [10.202, 5.407, 18.316], [4.846, 9.268, 12.142], [4.219, 3.566, 16.954], [0.184, 8.262, 15.446], [4.628, 1.894, 15.509], [3.146, 5.064, 12.881], [2.864, 9.44, 15.799], [1.987, 4.269, 19.146], [0.981, 1.065, 12.301], [7.623, 1.736, 10.62], [1.307, 2.745, 13.053], [1.14, 9.836, 15.369], [7.383, 4.361, 19.093], [8.943, 1.756, 16.065], [6.719, 8.608, 16.851], [5.082, 0.341, 16.98], [0.169, 6.075, 14.927], [4.623, 7.257, 15.835], [1.607, 9.275, 18.651], [6.521, 0.42, 18.245], [1.025, 10.48, 13.709], [4.6, 9.176, 16.113]]}, "structure_after_r2SCAN": {"cell_angstrom": [10.5, 10.5, 29.0], "elements": "Si Si O O Si O O Si O Si Si Si O O O O Si Si O O O O Si O O O O O Si O Si O O O O O Si O Si O Si O O O O O O O O O Si O Si Si Si Si O Si O O O O O Si Si O O O O O O Si O Hf O Hf O O O O O O O O O Hf O Hf Hf O O O O O O Hf Hf O Hf Hf O O O O O O Hf Hf O Hf Hf Hf O O Hf O Hf O O Hf O Hf O O Hf Hf O Hf O O O O O O Hf O O O O Hf O Hf O O O O O O Dy Dy O O Ti O O Ti O Dy O O Dy O O Ti O Ti", "tags": "0110000100011010001011010101101001010110101110000001011100011110110101012221211111212112122112121111211222211121222122222222121122211122112211111111111111111111111111", "positions_angstrom": [[4.136, 7.156, 6.254], [8.032, 0.327, 11.363], [10.073, 3.183, 15.018], [8.192, 3.64, 8.573], [0.783, 10.255, 5.906], [3.46, 0.611, 8.938], [5.888, 6.121, 8.473], [3.864, 7.905, 11.782], [10.328, 5.417, 7.851], [1.398, 2.364, 6.4], [1.23, 7.497, 5.825], [6.938, 5.314, 11.349], [8.017, 9.386, 10.567], [1.045, 3.868, 5.976], [3.079, 4.945, 10.727], [9.166, 0.664, 8.771], [3.33, 0.616, 7.331], [4.938, 7.411, 8.87], [4.11, 6.804, 12.933], [4.761, 0.127, 6.792], [5.006, 10.269, 14.462], [6.621, 5.392, 12.912], [5.347, 4.935, 7.451], [2.75, 0.639, 11.789], [4.253, 4.158, 8.36], [6.522, 8.255, 13.984], [7.31, 9.97, 7.007], [1.028, 6.553, 10.012], [8.666, 7.897, 10.5], [4.71, 5.647, 6.135], [8.373, 3.08, 10.099], [0.608, 2.029, 7.781], [0.932, 1.259, 5.271], [1.223, 1.071, 10.076], [3.703, 7.352, 7.813], [5.68, 4.547, 10.607], [5.804, 9.42, 7.076], [3.81, 2.574, 10.446], [-0.042, 3.859, 18.645], [8.168, 1.87, 6.626], [10.466, 1.595, 9.168], [9.794, 10.191, 6.503], [9.565, 0.641, 11.8], [6.926, 0.114, 12.557], [2.238, 8.169, 11.646], [0.265, 6.257, 5.382], [1.03, 7.616, 7.455], [5.348, 8.243, 6.008], [2.071, 10.156, 6.925], [5.714, 8.797, 8.579], [7.937, 3.423, 6.999], [9.969, 2.791, 10.106], [8.584, 0.428, 7.25], [2.922, 1.234, 10.311], [4.209, 4.107, 10.006], [0.913, 7.205, 11.513], [6.418, 3.913, 6.822], [10.377, 4.962, 6.289], [2.784, 7.264, 5.398], [4.416, 7.365, 10.36], [9.926, 7.886, 11.576], [8.169, 4.28, 11.136], [5.459, 1.912, 18.671], [0.256, 6.779, 8.62], [5.87, 9.582, 13.258], [7.503, 6.783, 10.834], [2.973, 2.084, 6.702], [9.371, 7.575, 9.057], [0.846, 8.879, 5.055], [0.972, 6.176, 12.789], [8.918, 4.305, 6.044], [1.1, 2.941, 14.553], [3.112, 0.093, 23.665], [9.732, 7.09, 22.201], [5.598, 1.841, 21.901], [8.29, 5.43, 19.64], [5.596, 5.34, 21.908], [4.274, 7.112, 20.031], [1.747, 4.476, 14.754], [7.975, 0.526, 17.721], [6.507, 2.514, 16.095], [6.149, 5.564, 16.583], [0.347, 8.839, 21.909], [8.346, 10.268, 14.976], [0.344, 5.342, 21.914], [3.226, 5.289, 16.122], [3.992, -0.042, 20.07], [1.819, 1.842, 23.293], [5.507, 7.091, 17.99], [8.36, 3.59, 23.67], [8.321, 1.846, 21.706], [0.064, 0.321, 16.4], [9.607, -0.139, 19.973], [3.074, 1.848, 21.709], [8.176, 6.548, 15.037], [9.732, 3.591, 22.198], [0.152, 0.54, 18.391], [2.163, 1.902, 15.147], [8.167, 8.506, 15.717], [3.571, 1.817, 19.562], [5.597, 8.84, 21.906], [4.037, 5.606, 17.998], [9.665, 3.836, 20.072], [3.072, 8.839, 21.712], [3.11, 3.59, 23.668], [8.318, 5.34, 21.713], [1.818, 5.34, 23.298], [2.949, 8.723, 19.556], [3.991, 8.493, 17.88], [8.254, 8.86, 19.544], [1.818, 8.839, 23.296], [0.327, 7.269, 18.119], [8.361, 0.093, 23.66], [8.359, 7.091, 23.671], [7.067, 8.839, 23.294], [1.366, 6.303, 16.611], [9.735, 0.091, 22.193], [5.919, 3.589, 23.719], [3.069, 5.34, 21.711], [7.069, 1.842, 23.29], [3.109, 7.09, 23.666], [4.485, 0.091, 22.195], [5.922, 0.093, 23.719], [0.669, 3.589, 23.725], [2.957, 5.346, 19.663], [7.067, 5.339, 23.296], [9.098, 8.377, 17.687], [5.789, 3.711, 17.486], [0.672, 0.092, 23.719], [0.669, 7.093, 23.729], [5.919, 7.091, 23.722], [4.388, 4.751, 14.534], [1.846, 1.32, 18.87], [9.562, 7.18, 19.995], [4.481, 3.59, 22.194], [8.321, 8.837, 21.711], [4.096, 3.689, 20.091], [1.728, 6.963, 19.535], [0.347, 1.842, 21.906], [4.482, 7.088, 22.195], [-0.45, 2.507, 17.861], [5.993, 6.275, 14.544], [7.093, 7.055, 19.222], [6.438, 9.647, 19.37], [9.74, 5.271, 18.058], [4.787, 9.188, 12.11], [3.874, 3.411, 16.827], [-0.174, 8.134, 15.311], [4.312, 1.768, 15.35], [2.922, 4.995, 12.81], [2.581, 9.33, 15.596], [1.532, 4.176, 18.853], [0.881, 0.946, 12.208], [7.563, 1.719, 10.564], [1.095, 2.649, 12.911], [0.828, 9.678, 15.228], [6.886, 4.314, 18.999], [8.637, 1.665, 15.915], [6.354, 8.539, 16.747], [4.653, 0.252, 16.889], [-0.15, 5.942, 14.828], [4.305, 7.13, 15.72], [1.217, 9.148, 18.437], [6.224, 0.33, 18.054], [0.833, 10.292, 13.554], [4.299, 9.074, 16.009]]}, "notes_on_the_results": {"known_limit": "Where our DFT code holds a lanthanide's 4f shell in the core, it uses pslibrary's PAW files with an added f projector. That projector was set by agreement with VASP, so a repeat in VASP isn't wholly independent. "}, "run_times": ["melt and quench of 2 cells with the learned potential PET-MAD, 64 runs (166 atoms): 2,446 to 5,198 s each on 4 vCPUs (AMD EPYC, Intel Xeon).", "r²SCAN relaxation in our DFT code, 127 runs (166 atoms): 114 to 1,018 s each on 16 vCPUs (AMD EPYC, Intel Xeon).", "HSE06 single point in our DFT code, 4 runs (166 atoms): 541 to 1,932 s each on 16 vCPUs (AMD EPYC, Intel Xeon)."]}